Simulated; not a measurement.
{"formula": "K3Nd2YSe6", "space_group": "C2/m", "property": "band gap", "method": {"name": "HSE06, without phonons or spin–orbit coupling", "program": "our DFT code", "known_error": "In our tests on six semiconductors with 4f electrons in the core, HSE06's gap was narrower than the measured one, mostly an edge of absorption, by 0.35 eV on average and by up to 0.6."}, "notes": ["Real 4f levels can lie within the gap, and absorb light below it.", "Coordinates of k are in the reciprocal axes of the conventional cell.", "The remaining notes are on the crystal's structure and ground state.", "Nd is calculated as trivalent, with its 4f electrons held in the core, so their moment and levels are left out. Its PAW file is pslibrary's, regenerated with an added f projector that was set by agreement with VASP."], "structure": {"cell": {"a": 7.393, "b": 12.805, "c": 7.957, "beta": 108.06}, "sites": [["K", "2a", 0, 0, 0], ["K", "4g", 0, 0.3318, 0], ["Nd", "4h", 0, 0.1665, 0.5], ["Y", "2d", 0, 0.5, 0.5], ["Se", "4i", 0.2452, 0, 0.7124], ["Se", "8j", 0.2336, 0.3371, 0.7121]], "relaxed_in": "r²SCAN+rVV10", "starting_structure": "a calculated one from the Alexandria database"}, "values": {"band_gap_eV": 2.67, "gap_type": "indirect", "valence_top_at": "Γ", "conduction_bottom_at": "zone-boundary point k = (0, 1, 0)", "least_direct_gap_eV": 3.12, "least_direct_gap_at": "zone-boundary point k = (0.5, 0.5, −0.5)"}, "ground_state": {"method": "r²SCAN+rVV10", "program": "our DFT code", "energy_above_hull_meV_per_atom": 3, "band_gap_eV": 2.19, "magnetic_order_without_4f_moments": "none"}, "run_times": {"this_property": ["Our DFT code, HSE06 single point with band energies (12 atoms, 3×3×3 k-mesh, bands at 5 k-points): 2.3 min on 16 vCPUs (Intel Xeon)."]}}